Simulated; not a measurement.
{"formula": "Cs4Y3NpSe8", "space_group": "R-3m", "property": "Bader charges", "method": {"name": "r²SCAN+rVV10, with Bader's analysis of the density", "program": "our DFT code", "known_error": "In our tests on over 100 crystals, our DFT code's and VASP's mean charges of an element differed by 0.01 e in the median, and by about 0.3 e at most, in perchlorates, where our DFT code's match a calculation with all the electrons."}, "notes": ["A Bader charge is not an oxidation state: in a salt it's usually smaller, and in an alloy it also counts how the atoms share the space.", "Our own script averages the atoms' charges, and gives any maximum of the density on a bond between two like atoms of a non-metal or metalloid to those atoms.", "The values leave out spin–orbit coupling.", "The remaining notes are on the crystal's structure and ground state.", "A partly filled 5f shell has several states in r²SCAN, and a calculation can end in one that is up to 0.1 eV per atom above the lowest, with another gap and another ranking of the magnetic orders.", "The ground state's moments on neptunium are the spins alone, without the orbital moments that spin–orbit coupling brings. The real moments on neptunium, and their order, may be quite different, or they may vanish.", "r²SCAN puts the filled 5f levels of neptunium too high and the empty ones too low, so the real gap may be much wider than r²SCAN's.", "With spin–orbit coupling a gap in r²SCAN+rVV10 is usually too narrow, so it needn't be nearer the real one than the gap without.", "r²SCAN+rVV10 can choose the wrong magnetic order, or give one to a crystal that really has none."], "caution": "The crystal's structure or ground state is in some doubt; see the notes after the results.", "values": {"mean_charges_e": {"Cs": 0.77, "Y": 1.98, "Np": 1.81, "Se": -1.35}, "mean_basin_volumes_Å3": {"Cs": 37.1, "Y": 15.6, "Np": 22.2, "Se": 37.8}}, "structure": {"cell": {"a": 8.494, "c": 24.954}, "sites": [["Cs", "3a", 0, 0, 0], ["Cs", "9e", 0.5, 0, 0], ["Y", "9d", 0.5, 0, 0.5], ["Np", "3b", 0, 0, 0.5], ["Se", "6c", 0, 0, 0.2288], ["Se", "18h", 0.1637, 0.8363, 0.1039]], "relaxed_in": "r²SCAN+rVV10", "starting_structure": "a calculated one from the Alexandria database"}, "ground_state": {"method": "r²SCAN+rVV10", "program": "our DFT code", "energy_above_hull_meV_per_atom": 3, "magnetic_order": "ferromagnetic", "kind_of_order_is_decided_in_this_method": false}, "notes_on_the_results": {"notes": ["The remaining notes are on the crystal's structure and ground state.", "The magnetic order is undecided, since the lowest states are too close to rank with confidence.", "The gap depends on the order: in r²SCAN+rVV10 and on the same k-points, another state, with opposed spins and no net moment, has a gap that is 0.09 eV wider."]}, "run_times": {"this_property": ["Our DFT code, r²SCAN+rVV10 single point with Bader charges (16 atoms, 84 k-points, spin-polarised): 2.3 min on 16 vCPUs (Intel Xeon)."]}}